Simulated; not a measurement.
{"formula": "Ba3MgRu2O9", "space_group": "P6_3/mmc", "property": "Mössbauer parameters", "of": {"nucleus": "99Ru"}, "method": {"name": "r²SCAN", "program": "dft", "known_error": "In our tests its isomer shifts missed 11 measured ones by 0.06 mm/s on average, of a range of 1.9."}, "notes": ["The parameters are for atoms at rest. Velocities are for the γ ray of 89.4 keV. The coupling is eQVzz, for the excited level's tabulated quadrupole moment Q of +231 mb (Stone, IAEA, INDC(NDS)-0833, 2021).", "The hyperfine field rests on the calculated magnetic order, leaves out its orbital and dipolar parts, which can be as large, and isn't given as a value. In our tests on two oxides, with parallel spins, it was 0.9 and 2.9 times the measured one.", "The isomer shift is against Ru metal, from the density at the nucleus by a straight line that is fitted to the measured shifts of 11 sites. Four of those are complex ions, which we calculated in salts of our own choice. We haven't compared this nucleus's calculated couplings with measured ones.", "The gradients are those of the magnetic state, whose order, uneven filling of the orbitals or slight distortion can give a site a gradient or an asymmetry that the structure's symmetry forbids.", "The gradient at Ru depends on how its open d shell is filled, which spin–orbit coupling, left out here, can change. In our tests on four salts of Fe with nearly degenerate d orbitals, the splittings were mostly 1.6 to 3 times too large.", "The remaining notes are on the crystal's structure and ground state.", "r²SCAN can choose the wrong magnetic order, or give one to a crystal that really has none."], "caution": "The crystal's structure or ground state is in some doubt; see the notes after the results.", "values": {"sites": {"Ru": {"isomer_shift_mm_per_s": 0.04, "quadrupole_coupling_mm_per_s": -0.06, "Vzz_1e21_V_per_m2": -0.76, "asymmetry": 0, "Vzz_axis": "along c", "contact_hyperfine_field_T": null}}}, "structure": {"cell": {"a": 5.773, "c": 14.167}, "sites": [["Ba", "2b", 0, 0, 0.25], ["Ba", "4f", "1/3", "2/3", 0.0904], ["Mg", "2a", 0, 0, 0], ["Ru", "4f", "1/3", "2/3", 0.6536], ["O", "6h", 0.5165, 0.033, 0.25], ["O", "12k", 0.1717, 0.3434, 0.5833]], "relaxed_in": "r²SCAN", "starting_structure": "a calculated one from the Materials Project"}, "ground_state": {"method": "r²SCAN", "program": "dft", "energy_above_hull_meV_per_atom": 0, "magnetic_order": "antiferromagnetic"}, "notes_on_the_results": {"notes": ["At Ru the calculation gives a contact hyperfine field of size 47.9 T.", "By Löwdin's projections, Ru's d orbitals hold 6.04 electrons, and dxy + dx²−y² − (dxz + dyz)/2 − dz² is 0.00, with z along the axis of Vzz. These counts move charge from anions to cations, so they compare only between sites with like neighbours, and to about 0.03 electron. A positive imbalance makes Vzz more positive, but uneven p orbitals, which aren't counted, often outweigh it.", "The remaining notes are on the crystal's structure and ground state.", "Against the structure on which the magnetic orders were first compared, the lowest one's relaxation strains the crystal by up to 1.8% and shifts atoms by up to 0.11 Å.", "Without a U, the gap in r²SCAN of a compound with moments on an open d shell can be several times too narrow.", "The ground state leaves out spin–orbit coupling, which is strong on Ru, and can change or remove the moments, and with them the order and any gap."]}, "run_times": {"this_property": ["r²SCAN single point with electric field gradients (30 atoms, 147 k-points, spin-polarised): 33 s on 16 vCPUs (AMD EPYC).", "r²SCAN single point (30 atoms, 147 k-points, spin-polarised): 39 s on 16 vCPUs (AMD EPYC).", "Together these used 19 vCPU-minutes."]}}